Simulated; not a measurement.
{"formula": "Sc2CuGa3", "space_group": "Pmm2", "property": "Bader charges", "method": {"name": "r²SCAN, with Bader's analysis of the density", "program": "our DFT code", "known_error": "In our tests on over 100 crystals, our DFT code's and VASP's mean charges of an element differed by 0.01 e in the median, and by about 0.3 e at most, in perchlorates, where our DFT code's match a calculation with all the electrons."}, "notes": ["Sites are numbered by element in the order of the structure's list, and are given only where an element's atoms differ by 0.05 e or more.", "A Bader charge is not an oxidation state: in a salt it's usually smaller, and in an alloy it also counts how the atoms share the space.", "Our own script averages the atoms' charges, and gives any maximum of the density on a bond between two like atoms of a non-metal or metalloid to those atoms.", "Electrons between the atoms, as in an electride, count as an atom's unless the density has a maximum there."], "structure": {"cell": {"a": 3.269, "b": 4.245, "c": 7.352}, "sites": [["Sc", "1a", 0, 0, 0], ["Sc", "1b", 0, 0.5, 0.4952], ["Cu", "1c", 0.5, 0, 0.3269], ["Ga", "1c", 0.5, 0, 0.6531], ["Ga", "1d", 0.5, 0.5, 0.1735], ["Ga", "1d", 0.5, 0.5, 0.8334]], "relaxed_in": "r²SCAN", "starting_structure": "a calculated one from the Materials Project"}, "values": {"mean_charges_e": {"Sc": 1.49, "Cu": -0.73, "Ga": -0.75}, "charges_of_unlike_sites_e": {"Ga1": -0.73, "Ga2": -0.72, "Ga3": -0.81}, "mean_basin_volumes_Å3": {"Sc": 11.7, "Cu": 17.7, "Ga": 20.3}}, "ground_state": {"method": "r²SCAN", "program": "our DFT code", "energy_above_hull_meV_per_atom": 31, "magnetic_order": "none"}, "notes_on_the_results": {"notes": ["The remaining notes are on the crystal's structure and ground state.", "The crystal lies 31 meV per atom above another structure of this formula, one built by analogy with a form of Lu₂CuGa₃, in space group P3m1."]}, "run_times": {"this_property": ["Our DFT code, r²SCAN single point with Bader charges (6 atoms, 880 k-points): 54 s on 4 vCPUs (Intel Xeon)."]}}